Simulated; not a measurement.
{"formula": "OsSb2", "space_group": "Pnnm", "property": "each d shell's own U and V, and the gap and moments with them", "method": {"name": "linear response for U and V in r²SCAN, starting from the crystal as relaxed in r²SCAN", "program": "dft", "settings": {"element": "Os"}, "run_in": "r²SCAN+U+V", "as_run": ["The DFT code calculated U and V by linear response in r²SCAN, without spin and with no atom moved, and repeated that until they were self-consistent."], "by_quantity": ["band gap: r²SCAN with its own U and V"], "in_general": "U, the repulsion within a d shell, and V, that with the ligands' p shells, come from their occupations' response to shifted levels, self-consistently in r²SCAN, on the ground state's structure and magnetic order. A U belongs to its functional and orbitals, here the 2+ ions'. Gaps missed measured ones by 0.4 eV on average in chlorides, bromides and chalcogenides, and 1 in oxides. MnF₂'s is over 3 eV too narrow. The DFT code calculates the states, their responses and each U and V. Our own scripts take means, gaps and orbitals' shares from its outputs, and the middle of any V that it gives only as a range.", "caveats": ["U and V are calculated, but the orbitals on which they act were chosen here partly for giving gaps nearer to some measured ones, perhaps including this crystal's."]}, "notes": ["The DFT code calculated U and V by linear response in r²SCAN, without spin and with no atom moved, and repeated that until they were self-consistent."], "structure": {"cell": {"a": 5.967, "b": 6.723, "c": 3.243}, "sites": [["Os", "2a", 0, 0, 0], ["Sb", "4g", 0.1819, 0.3589, 0]], "relaxed_in": "r²SCAN", "starting_structure": "a measured one from the Crystallography Open Database"}, "values": {"mean_U_by_linear_response_in_r²SCAN_in_eV": 4.3, "mean_V_to_the_ligands_by_linear_response_in_r²SCAN_in_eV": 0.31, "band_gap_by_r²SCAN+U+V_in_eV": 0.71, "band_gap_by_r²SCAN+U_with_its_own_U_and_no_V_in_eV": 0.67, "largest_moment_of_an_atom_by_r²SCAN+U+V_in_μB": 0}, "notes_on_the_results": {"notes": ["U: Os 4.30 eV. V: Os–Sb 0.35 eV at 2.65 Å and 0.28 eV at 2.67 Å.", "Raising the d levels of one Os atom drives electrons out of its shell at 0.610 per eV with the potential held, and at 0.175 once the other electrons have responded. U is roughly the difference of those two rates' reciprocals.", "Occupations of the natural d orbitals, out of 1: Os, 7.11 electrons, 0.90, 0.88, 0.68, 0.62, 0.48 of each spin.", "Band gap: U and V give 0.71 eV, the same U alone gives 0.67 eV, and plain r²SCAN gives 0.48 eV.", "Within 0.3 eV of the k-mesh's band edges, the valence band is 90% Sb p and 4% Os d, and the conduction band 64% Os d and 31% Sb p. Here d is counted on the 2+ ions' orbitals."]}, "run_times": {"this_calculation": ["r²SCAN+U+V self-consistent Hubbard parameters by DFPT with ground states and bands (6 atoms, 16 k-points, 4-point q-mesh): 3.3 min on 4 vCPUs (Intel Xeon)."]}}